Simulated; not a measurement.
{"formula": "TiGeF6", "space_group": "Fm-3m", "property": "band gap under pressure", "method": {"name": "r²SCAN+U (U = 1.4 eV on Ti), from cells of slightly less and more volume with the shape and atoms relaxed, at 0 K", "program": "dft", "known_error": "In our tests of r²SCAN on nine mostly stiff crystals without moments, the gap's dE/d ln V was on average 1.0 eV from the measured one and its dE/dP 7 meV per GPa, though a soft crystal's error per GPa can be many times that."}, "notes": ["The remaining notes are on the crystal's structure and ground state.", "In our tests on five chlorides and bromides, the gap in r²SCAN with a U was up to 1.5 eV too narrow. We have tested no fluoride, whose gap may be several eV too narrow."], "values": {"gap_slope_with_pressure_meV_per_GPa": -143, "gap_slope_with_log_volume_eV": 9.51, "least_direct_gap_slope_with_log_volume_eV": 9.51, "hydrostatic_bulk_modulus_GPa": 66.3}, "structure": {"cell": {"a": 8.2}, "sites": [["Ti", "4a", 0, 0, 0], ["Ge", "4b", 0.5, 0.5, 0.5], ["F", "24e", 0.229, 0, 0]], "relaxed_in": "r²SCAN+U (U = 1.4 eV on Ti)", "starting_structure": "a calculated one from the Alexandria database"}, "ground_state": {"method": "r²SCAN+U", "program": "dft", "energy_above_hull_meV_per_atom": 61, "band_gap_eV": 3.04, "magnetic_order": "none"}, "notes_on_the_results": {"notes": ["With 2% less and more volume (steps of 0.02 in ln V), and the shape and atoms relaxed, the pressure changes by +1.39 and −1.26 GPa, which is a bulk modulus of 66.3 GPa.", "The r²SCAN+U gap changes by −192 meV when squeezed and by +188 meV when stretched, so dE/d ln V is 9.51 eV and dE/dP is −143.5 meV per GPa.", "The gap stays direct, so the least direct gap has nearly the same slope."]}, "run_times": {"this_property": ["r²SCAN+U relaxation in a fixed cell, 3 runs (8 atoms, 7×7×7 k-mesh): from 8 s (1 step) to 15 s (3 steps) on 4 vCPUs (AMD EPYC), summing to 37 s.", "r²SCAN+U single point with band energies, 3 runs (8 atoms, 7×7×7 k-mesh, bands at 23 k-points): 9 s each on 4 vCPUs (AMD EPYC), summing to 27 s.", "Together these used 4.3 vCPU-minutes."]}}